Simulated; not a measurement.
{"property": "hyperfine couplings of a paramagnetic defect, as ESR and ENDOR would see them", "host": "tetragonal SrTiO₃", "formula": "SrTiO3", "defect": "vanadium (V, which isn't a vacancy) on a site of Ti", "symbol": "V_Ti", "charge": 0, "spin_S": "1/2", "method": "Every coupling is calculated by DFT, and not measured, in the plane-wave PAW program VASP 6.6.1 (a patched build), with the tensors as in Szász, Hornos, Marsman and Gali (Phys. Rev. B 88, 075202). Each is under its method's name: the screened hybrid HSE06; DD-PBE0, an unscreened hybrid with a share of 1/ε∞ = 0.177 of exact exchange (with ε∞ from r²SCAN in our DFT code); the meta-GGA r²SCAN; or the GGA PBEsol. With less exact exchange a trapped carrier tends to spread further. The cell has 130 sites, on r²SCAN's lattice from our DFT code, with the Γ point alone, a cutoff of 400 eV and the PAW files O, Sr_sv_GW, Ti_sv and V_pv. The starting structure and the spin came from an earlier search over sites, shapes and spins, in r²SCAN and HSE06 in our DFT code. HSE06 relaxed it at that spin, aiming at forces under 0.05 eV/Å. Each method was then made self-consistent at that one structure and spin, from HSE06's orbitals. The contact term includes VASP's perturbative term for the core's polarisation at O, Ti and V, which VASP finds with a GGA's potential in every method. The calculation is scalar-relativistic, with no spin–orbit coupling, and so has no g shift and no orbital term. It has no vibrations either. Nuclear spins, moments and abundances are from EasySpin's table, after Stone (IAEA INDC(NDS)-0658 and 0650). For V the quadrupole moment is from Stone's later table (INDC(NDS)-0833).", "lab_check": "For transition-metal guests' own nuclei, the method missed its check against 28 measured couplings: HSE06's median error in a coupling's size was 39%, with 8 within 30%. DD-PBE0's was 39%, r²SCAN's 51% and PBEsol's 48%. Even the 16 d³ and d⁵ ions of V to Fe, which have little orbital moment, were all too small in size in HSE06, by 30 to 57%. The 5 d⁷ and d⁸ ions of Co, Ni and Cu, whose orbital term is left out, were all too large, by 15 to 216%. For nuclei other than transition-metal guests' own, the method passed its check against 73 measured couplings of 45 centres: HSE06's median error in a coupling's size was 7%, with 65 within 30%. DD-PBE0's was 7%, r²SCAN's 10% and PBEsol's 19%. HSE06's median error in 16 measured quadrupole couplings' sizes was 8%, and 58 of 71 centres had the point group of their source's model. Signs weren't checked, and many of the measured values were read from abstracts or from others' tables. Another 8 measured centres have no finished calculation.", "known_error": "In tests in HSE06 on a few centres, the largest coupling of the atom with the most spin changed by up to 7% in a cell twice as large (5 centres, in SiC, AlN, Si₃N₄ and HfO₂), by up to 3% with a higher cutoff and finer grids (9 centres), and by under 1% when relaxed further (10). In the first two of those tests, weaker couplings changed by up to 11% and 6%. All of those were at the Γ point. For five more centres in smaller cells of InGaZnO₄, In₂O₃ and ZnO, three of them at a mean-value point, the higher cutoff and finer grids changed none by over 4%. In narrower gaps the spin reaches further, and the errors are larger: for Se⁺ in Si, in PBEsol, 512 sites on a mesh changed the nearest Si's coupling by about 20%, and a weaker one by over a factor of two. Each PAW file was tested on a few small radicals or free ions, against all-electron X2C in PySCF in the same functional, with the coupling's operator by our own code. Each isotope below has VASP's error in a for the worst test with s-like spin, and for the worst with pure p or d spin, whose a comes from polarisation alone, where there was such a test. Those errors are percentages of the all-electron HSE06 value, and a positive one lies on the side away from zero. With p or d spin, much of r²SCAN's and PBEsol's difference from HSE06 in a is this error in the core's treatment, so b and the atoms' spins compare the functionals more fairly. The field gradients weren't tested in that way. Quadrupole couplings of B, Zn, Ga, Ge and In may be somewhat off. Searching 47 defects again, with three times the random moves, found a state that was over 0.1 eV lower at 5 of their 154 stable charges (3%), all in oxides.", "definitions": "Couplings are for H = S·A·I, with the state's whole spin S, and include the sign of the isotope's magnetic moment. The isotropic part a is the contact term. The axial part b is half of the dipolar principal value of largest size, so an axial tensor has a + 2b along its axis and a − b across it. At g = 2, 28.0 MHz splits a line by 1 mT. Vzz is the electric field gradient's principal value of largest size, and η is |Vxx − Vyy|/|Vzz|. In the methods other than HSE06, b and Vzz are from the principal values whose axes lie nearest to HSE06's. An atom's spin is the net spin, in electrons, of all the space that is nearer to it than to any other atom, so a vacancy's is shared among its neighbours. The parts by angular momentum are those within its PAW sphere, which misses much of a diffuse orbital and can take in some of a neighbour's. Places are in Å from the defect's middle. They and the axes are in the Cartesian frame of the primitive cell below. A small v is a vacancy.", "notes": ["Spin lies in the d shell of V. Except in high-spin d⁵ and octahedral d³, the missing orbital term can change its couplings by up to a factor of three, or even their sign.", "In the search for starts, HSE06's perfect cell of this host gained energy by distorting, so some of the distortion here may be the host's own."], "structure_in_HSE06": {"in_words": "One V lies on a 6-fold site of Ti, with 6 O at 1.75 to 2.02 Å.", "atoms_as_element_x_y_z_spin": ["V 0.00 0.00 0.00 0.94", "O 0.05 0.08 1.75 -0.05", "O -1.32 -1.41 -0.06 0.02", "O -1.38 1.35 -0.16 0.02", "O 1.45 -1.36 -0.05 0.02", "O 1.39 1.43 -0.17 0.02", "O 0.05 -0.07 -2.02 -0.01", "Sr -0.01 -2.76 1.92 0.00", "Sr -2.76 0.00 1.92 0.00", "Sr 0.00 2.77 1.93 0.00", "Sr 2.77 0.00 1.93 0.00", "Sr 2.75 0.00 -1.97 0.00", "Sr -0.01 2.75 -1.98 0.00", "Sr -0.02 -2.75 -1.97 0.00", "Sr -2.76 -0.01 -1.97 0.00"]}, "spin_on_all_atoms_by_element": {"HSE06": {"O": 0.03, "Sr": 0.0, "Ti": 0.03, "V": 0.94}, "DD-PBE0": {"O": 0.03, "Sr": 0.0, "Ti": 0.05, "V": 0.92}, "r²SCAN": {"O": 0.01, "Sr": 0.01, "Ti": 0.1, "V": 0.88}, "PBEsol": {"O": 0.04, "Sr": 0.01, "Ti": 0.22, "V": 0.73}}, "isotopes": {"⁵¹V": {"I": "7/2", "γ/2π_MHz/T": 11.213, "Q_barn": -0.052, "natural_abundance_percent": 99.75, "tests_on_radicals": {"with pure d spin": {"all_electron_a_in_HSE06_MHz": -278, "VASP's_error_percent": {"HSE06": 1, "PBEsol": 5}}}}, "¹⁷O": {"I": "5/2", "γ/2π_MHz/T": -5.774, "Q_barn": -0.0256, "natural_abundance_percent": 0.038, "tests_on_radicals": {"with s-like spin": {"all_electron_a_in_HSE06_MHz": -275, "VASP's_error_percent": {"HSE06": 3, "r²SCAN": 15, "PBEsol": 6}}, "with pure p spin": {"all_electron_a_in_HSE06_MHz": -58.8, "VASP's_error_percent": {"HSE06": 5, "r²SCAN": 69, "PBEsol": 19}}, "VASP's_error_in_b_in_HSE06_percent": 2}}, "⁴⁷Ti": {"I": "5/2", "γ/2π_MHz/T": -2.404, "Q_barn": 0.302, "natural_abundance_percent": 7.44, "tests_on_radicals": {"with pure d spin": {"all_electron_a_in_HSE06_MHz": 54.8, "VASP's_error_percent": {"HSE06": 21, "r²SCAN": -7}}, "with s-like spin": {"all_electron_a_in_HSE06_MHz": -40.1, "VASP's_error_percent": {"HSE06": -18, "r²SCAN": 28, "PBEsol": -20}}, "VASP's_error_in_b_in_HSE06_percent": 6}}}, "about_the_shells": "No symmetry was imposed on the runs. The approximate point group has those of the crystal's operations that keep the nearby atoms within 0.07 Å (0.2 Å in a flexible network, if its bonds match), and the main spins and their couplings within 15%, in HSE06 or on a mesh if one was run. Spins and tensors are averaged over it, since the supercell and its k-point often have less symmetry than the defect. Where they split like nuclei by more than that, the group found is too low. A shell is the nuclei of one element that lie about as far from the defect's middle and whose principal values match within about 5% of the largest, by symmetry or by chance. Its values are their mean, and its place, neighbours and axis are those of one of them. Only the defect's own atoms, those with the most spin and the most strongly coupled are given, and none that lies nearly as close to the defect's image in the next cell. The values are for one frozen structure, whose spin can be gathered on fewer atoms than ESR finds. A real centre that hops or tunnels between like distortions shows their average, and one on another of the host's sites may differ.", "approximate_point_group": "C1", "shells": [{"nucleus": "⁵¹V", "count": 1, "role": "the defect's own and the one with the most spin in HSE06", "place_Å": "0.00 0.00 0.00", "neighbours": "6 O at 1.75 to 2.02 Å", "spin_on_each_atom": {"HSE06": 0.94, "DD-PBE0": 0.916, "r²SCAN": 0.88, "PBEsol": 0.728}, "spin_in_its_sphere_in_HSE06": {"s": 0.006, "p": 0.008, "d": 0.929}, "isotropic_a_MHz": {"HSE06": -126, "DD-PBE0": -122, "PBEsol": -90.6}, "core's_part_of_a_in_HSE06_MHz": -240, "axial_b_MHz": {"HSE06": -108, "DD-PBE0": -104, "r²SCAN": -92.7, "PBEsol": -78.5}, "principal_values_in_HSE06_MHz": [-342, -19.3, -16.9], "axis_of_b_in_HSE06": "0.04 0.05 1.00", "quadrupole_coupling_eQVzz/h_MHz": {"HSE06": -6.62, "DD-PBE0": -6.0, "r²SCAN": -4.66, "PBEsol": -2.71}, "η_in_HSE06": 0.02}, {"nucleus": "¹⁷O", "count": 1, "place_Å": "0.05 0.08 1.75", "from_the_nearest_atom_with_the_most_spin_Å": 1.75, "neighbours": "1 V at 1.75 Å, 1 Ti at 2.19 Å and 2 Sr at 2.70 to 2.73 Å", "spin_on_each_atom": {"HSE06": -0.048, "DD-PBE0": -0.045, "r²SCAN": -0.052, "PBEsol": -0.035}, "spin_in_its_sphere_in_HSE06": {"s": -0.001, "p": -0.047}, "isotropic_a_MHz": {"HSE06": 7.16, "DD-PBE0": 5.86, "r²SCAN": 8.51, "PBEsol": 3.27}, "core's_part_of_a_in_HSE06_MHz": -7.78, "axial_b_MHz": {"HSE06": -1.87, "DD-PBE0": -1.92, "r²SCAN": -1.77, "PBEsol": -1.75}, "principal_values_in_HSE06_MHz": [9.14, 8.92, 3.41], "axis_of_b_in_HSE06": "0.10 0.05 0.99", "quadrupole_coupling_eQVzz/h_MHz": {"HSE06": -0.72, "DD-PBE0": -0.57, "r²SCAN": -0.52, "PBEsol": -0.25}, "η_in_HSE06": 0.08}, {"nucleus": "¹⁷O", "count": 1, "place_Å": "-1.32 -1.41 -0.06", "from_the_nearest_atom_with_the_most_spin_Å": 1.93, "neighbours": "1 V at 1.93 Å, 1 Ti at 1.96 Å and 2 Sr at 2.67 to 2.73 Å", "spin_on_each_atom": {"HSE06": 0.023, "DD-PBE0": 0.024, "r²SCAN": 0.022, "PBEsol": 0.022}, "spin_in_its_sphere_in_HSE06": {"p": 0.01}, "isotropic_a_MHz": {"HSE06": 2.17, "DD-PBE0": 2.31, "r²SCAN": -0.51, "PBEsol": 3.13}, "core's_part_of_a_in_HSE06_MHz": 1.98, "axial_b_MHz": {"HSE06": -5.22, "DD-PBE0": -5.08, "r²SCAN": -4.47, "PBEsol": -3.99}, "principal_values_in_HSE06_MHz": [8.45, -8.27, 6.35], "axis_of_b_in_HSE06": "0.76 -0.65 0.01", "quadrupole_coupling_eQVzz/h_MHz": {"HSE06": -2.35, "DD-PBE0": -2.22, "r²SCAN": -2.1, "PBEsol": -1.81}, "η_in_HSE06": 0.5}, {"nucleus": "¹⁷O", "count": 1, "place_Å": "-1.38 1.35 -0.16", "from_the_nearest_atom_with_the_most_spin_Å": 1.94, "neighbours": "1 V at 1.94 Å, 1 Ti at 1.95 Å and 2 Sr at 2.64 to 2.67 Å", "spin_on_each_atom": {"HSE06": 0.021, "DD-PBE0": 0.022, "r²SCAN": 0.019, "PBEsol": 0.018}, "spin_in_its_sphere_in_HSE06": {"p": 0.008}, "isotropic_a_MHz": {"HSE06": 2.47, "DD-PBE0": 2.6, "r²SCAN": 0.11, "PBEsol": 3.46}, "core's_part_of_a_in_HSE06_MHz": 1.66, "axial_b_MHz": {"HSE06": -4.66, "DD-PBE0": -4.45, "r²SCAN": -3.77, "PBEsol": -3.24}, "principal_values_in_HSE06_MHz": [8.07, -6.85, 6.18], "axis_of_b_in_HSE06": "0.75 0.66 -0.07", "quadrupole_coupling_eQVzz/h_MHz": {"HSE06": -2.28, "DD-PBE0": -2.15, "r²SCAN": -2.02, "PBEsol": -1.74}, "η_in_HSE06": 0.42}, {"nucleus": "¹⁷O", "count": 2, "place_Å": "1.45 -1.36 -0.05", "from_the_nearest_atom_with_the_most_spin_Å": 1.99, "neighbours": "1 Ti at 1.89 Å, 1 V at 1.99 Å and 2 Sr at 2.68 to 2.74 Å", "spin_on_each_atom": {"HSE06": 0.016, "DD-PBE0": 0.015, "r²SCAN": 0.014, "PBEsol": 0.011}, "spin_in_its_sphere_in_HSE06": {"p": 0.003}, "isotropic_a_MHz": {"HSE06": 2.88, "DD-PBE0": 2.9, "r²SCAN": 0.66, "PBEsol": 3.61}, "core's_part_of_a_in_HSE06_MHz": 0.83, "axial_b_MHz": {"HSE06": -2.94, "DD-PBE0": -2.73, "r²SCAN": -2.11, "PBEsol": -1.62}, "principal_values_in_HSE06_MHz": [6.36, 5.27, -3.0], "axis_of_b_in_HSE06": "0.60 0.80 -0.08", "quadrupole_coupling_eQVzz/h_MHz": {"HSE06": -1.93, "DD-PBE0": -1.81, "r²SCAN": -1.71, "PBEsol": -1.48}, "η_in_HSE06": 0.23}, {"nucleus": "¹⁷O", "count": 1, "place_Å": "0.05 -0.07 -2.02", "from_the_nearest_atom_with_the_most_spin_Å": 2.02, "neighbours": "1 Ti at 1.89 Å, 1 V at 2.02 Å and 2 Sr at 2.69 to 2.70 Å", "spin_on_each_atom": {"HSE06": -0.009, "DD-PBE0": -0.009, "r²SCAN": -0.011, "PBEsol": -0.008}, "spin_in_its_sphere_in_HSE06": {"p": -0.011}, "isotropic_a_MHz": {"HSE06": 1.68, "DD-PBE0": 1.36, "r²SCAN": 1.83, "PBEsol": 0.92}, "core's_part_of_a_in_HSE06_MHz": -1.71, "axial_b_MHz": {"HSE06": -0.43, "DD-PBE0": -0.46, "r²SCAN": -0.35, "PBEsol": -0.44}, "principal_values_in_HSE06_MHz": [2.13, 2.09, 0.82], "axis_of_b_in_HSE06": "-0.15 0.00 0.99", "quadrupole_coupling_eQVzz/h_MHz": {"HSE06": -1.48, "DD-PBE0": -1.34, "r²SCAN": -1.26, "PBEsol": -0.97}, "η_in_HSE06": 0.06}, {"nucleus": "¹⁷O", "count": 2, "place_Å": "-4.07 -1.35 -0.04", "from_the_nearest_atom_with_the_most_spin_Å": 4.29, "neighbours": "2 Ti at 1.90 to 2.00 Å and 2 Sr at 2.69 to 2.72 Å", "spin_on_each_atom": {"HSE06": 0.003, "DD-PBE0": 0.003, "r²SCAN": 0.003, "PBEsol": 0.005}, "spin_in_its_sphere_in_HSE06": {"p": 0.002}, "isotropic_a_MHz": {"HSE06": -0.29, "DD-PBE0": -0.23, "r²SCAN": -0.35, "PBEsol": 0.28}, "core's_part_of_a_in_HSE06_MHz": 0.28, "axial_b_MHz": {"HSE06": -0.51, "DD-PBE0": -0.55, "r²SCAN": -0.58, "PBEsol": -0.68}, "principal_values_in_HSE06_MHz": [-1.3, 0.23, 0.2], "axis_of_b_in_HSE06": "0.97 0.26 0.03", "quadrupole_coupling_eQVzz/h_MHz": {"HSE06": -1.17, "DD-PBE0": -1.04, "r²SCAN": -0.94, "PBEsol": -0.6}, "η_in_HSE06": 0.16}, {"nucleus": "⁴⁷Ti", "count": 2, "place_Å": "2.73 2.74 -0.01", "from_the_nearest_atom_with_the_most_spin_Å": 3.87, "neighbours": "6 O at 1.87 to 2.05 Å", "spin_on_each_atom": {"HSE06": 0.006, "DD-PBE0": 0.01, "r²SCAN": 0.018, "PBEsol": 0.034}, "spin_in_its_sphere_in_HSE06": {"d": 0.006}, "isotropic_a_MHz": {"HSE06": 1.07, "DD-PBE0": 1.19, "r²SCAN": 0.97, "PBEsol": 2.02}, "core's_part_of_a_in_HSE06_MHz": 0.35, "axial_b_MHz": {"HSE06": 0.11, "DD-PBE0": 0.16, "r²SCAN": 0.31, "PBEsol": 0.58}, "principal_values_in_HSE06_MHz": [1.29, 1.0, 0.93], "axis_of_b_in_HSE06": "-0.04 0.00 1.00", "quadrupole_coupling_eQVzz/h_MHz": {"HSE06": 3.8, "DD-PBE0": 3.8, "r²SCAN": 3.79, "PBEsol": 3.86}, "η_in_HSE06": 0.57}], "agreement_between_methods": {"about": "Each is against HSE06. The overlap is 1 − Σ|s − s′|/Σ(|s| + |s′|) over all atoms, and is 1 where their spins are the same. The counts and the mean are over the shells above that have a principal value of 5 MHz or more in HSE06, and the mean is of the changes' sizes, in the principal value whose axis lies nearest to that of HSE06's largest.", "DD-PBE0": {"overlap_of_the_atoms'_spins": 0.98, "shells_with_the_same_sign_of_a": "5 of 5", "same_strongest_shell": true, "mean_change_in_the_largest_principal_value_percent": 4}, "r²SCAN": {"overlap_of_the_atoms'_spins": 0.93, "shells_with_the_same_sign_of_a": "4 of 5", "same_strongest_shell": true, "mean_change_in_the_largest_principal_value_percent": 27}, "PBEsol": {"overlap_of_the_atoms'_spins": 0.79, "shells_with_the_same_sign_of_a": "5 of 5", "same_strongest_shell": true, "mean_change_in_the_largest_principal_value_percent": 19}}, "host_crystal": {"space_group": "I4/mcm", "primitive_cell_Å": ["-5.5178 0.0000 0.0000", "0.0000 -5.5178 0.0000", "2.7589 2.7589 3.9129"], "supercell_matrix": [[-2, 1, 0], [-1, -1, 1], [2, 1, 3]], "nearest_image_Å": 12.3}, "run_times": ["a rough start in PBEsol or PBEsol+U, an HSE06 relaxation, and the couplings in HSE06 and then in the three other methods, in VASP (130 atoms): 6,185 s on 16 vCPUs (Intel Xeon)."]}